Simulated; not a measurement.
{"formula": "C8H4N2", "space_group": "Pmn2_1", "property": "electric field gradients and quadrupole couplings", "method": {"name": "r²SCAN+rVV10", "program": "dft", "known_error": "In our tests on 74 crystals, 83 quadrupole couplings of various elements lay typically 10% from the measured ones, and within 25% four times in five, though small ones can be far off."}, "notes": ["The gradients are for atoms at rest. Vzz is the tensor's principal value of largest size. A coupling is the size of eQVzz/h, for the isotope's tabulated quadrupole moment Q (Stone, IAEA, INDC(NDS)-0833, 2021). A site's number counts its element's sites in the structure's order.", "Our tests had no ²H, and no ¹⁴N in a molecule. Where water or a CH₃, NH₃ or NH₄ group turns, a measured coupling is an average, and can be far smaller.", "The remaining notes are on the crystal's structure and ground state.", "In a crystal of molecules, the gap in r²SCAN+rVV10 was typically 35 to 45% narrower than by G₀W₀ in our tests."], "structure": {"cell": {"a": 12.434, "b": 3.718, "c": 6.885}, "sites": [["C", "4b", 0.056, 0.0758, 0], ["C", "4b", 0.0568, 0.8054, 0.3176], ["C", "4b", 0.1126, 0.9406, 0.1578], ["C", "4b", 0.1141, 0.665, 0.4791], ["H", "4b", 0.0997, 0.1837, 0.8771], ["H", "4b", 0.1995, 0.9379, 0.1588], ["N", "4b", 0.1604, 0.5492, 0.6108]], "relaxed_in": "r²SCAN+rVV10", "starting_structure": "a measured one from the Crystallography Open Database"}, "values": {"sites": {"C1": {"Vzz_1e21_V_per_m2": 3.72, "asymmetry": 0.11}, "C2": {"Vzz_1e21_V_per_m2": -1.91, "asymmetry": 0.17}, "C3": {"Vzz_1e21_V_per_m2": 3.4, "asymmetry": 0.34}, "C4": {"Vzz_1e21_V_per_m2": -3.57, "asymmetry": 0.04}, "H1": {"Vzz_1e21_V_per_m2": 2.77, "asymmetry": 0.06, "isotope": "2H", "quadrupole_coupling_size_MHz": 0.191, "highest_NQR_line_MHz": 0.146}, "H2": {"Vzz_1e21_V_per_m2": 2.81, "asymmetry": 0.08, "isotope": "2H", "quadrupole_coupling_size_MHz": 0.194, "highest_NQR_line_MHz": 0.149}, "N": {"Vzz_1e21_V_per_m2": -8.14, "asymmetry": 0.13, "Vzz_axis": "towards a neighbouring C", "isotope": "14N", "quadrupole_coupling_size_MHz": 4.02, "highest_NQR_line_MHz": 3.15}}}, "ground_state": {"method": "r²SCAN+rVV10", "program": "dft", "energy_above_hull_meV_per_atom": 322, "magnetic_order": "none"}, "notes_on_the_results": {"notes": ["Among the atoms of N, Vzz lies along 4 different directions.", "By Löwdin's projections, N's p orbital along the axis of Vzz holds 1.49 electrons, and the two across it 1.11 each on average. These counts move charge from anions to cations, so they compare only between sites with like neighbours, and to about 0.03 electron. In our tests such counts followed large changes of a gradient, but not always those of about 10%.", "The remaining notes are on the crystal's structure and ground state.", "Its volume ends 7% smaller than in the measured structure from which it began. The calculation leaves out thermal and zero-point expansion."]}, "run_times": {"this_property": ["r²SCAN+rVV10 single point with electric field gradients (28 atoms, 150 k-points): 11 s on 16 vCPUs (AMD EPYC).", "r²SCAN+rVV10 single point (28 atoms, 150 k-points): 17 s on 16 vCPUs (AMD EPYC).", "Together these used 7.5 vCPU-minutes."]}}